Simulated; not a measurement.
{"step": "Zn(C2H5)2F* → Zn(C2H5)F* + C2H5*", "face": "Ir(111)", "about": "Part of a network of reactions for the thermal atomic layer deposition of Ir on itself. The slab was cut from the crystal at rev-vdW-DF2's lattice (a = 3.859 Å), and is 11.1 Å thick, with its lowest 67% of atoms held. In rev-vdW-DF2's tests of this slab with Cl, CO and an adatom, a finer k-mesh than the energies' moved an energy of adsorption by up to 0.02 eV (1.0%), a wider cell (where the site was the same) by 0.05 eV (2.3%), and more held layers by 0.06 eV (2.9%), where the percentages are of those energies' mean size.", "method": "Plane-wave PAW DFT in our DFT code. rev-vdW-DF2 made the structures and vibrations, from starts that learned potentials proposed, and r²SCAN+rVV10, optB88-vdW and RPBE are single points on those structures. optB88-vdW is close kin to rev-vdW-DF2, so their agreement shows little, and RPBE has no dispersion, so it binds large fragments too weakly. A star marks what is adsorbed. Each fragment is alone in its cell on a clean face, where a film that grows is crowded and rough. Energies are electronic, with no zero-point energy unless they say so. The slab is Ir96, with its lowest 64 atoms held, in a cell of 1.03 nm² by 30 Å, with a dipole correction. Its k-mesh is 2×2 shifted for structures and 3×3 shifted for energies, which are extrapolated from a Gaussian smearing of 0.2 eV. Each energy had a search for lower electronic states. rev-vdW-DF2's also tested for a magnet, and the other methods have spin only where it found one. Wavenumbers are with the slab held still, so by the reduced mass the stretch of a bond to one of its atoms is too low, by up to about half where that atom is much the lighter. Reactants and products are each at their lowest found, and apart, from runs that aren't among those timed here. Atoms count as bonded within 1.22 times the sum of their covalent radii plus 0.1 Å, and hollows of different stacking aren't told apart.", "search": "The learned potential PET-MAD began 18 scans and 40 guesses with the bonds half made, and refined the lowest. DFT tried 1 of the lowest paths, and a lower one may exist. Moves between sites and conformers are taken to be faster than the step. One calculator jumped between all these structures, which is the likely cause of any warning on its trajectory's energy.", "known_errors": ["Against 15 barriers of small molecules on Ru, Rh, Ir and NiAl, derived from measurements (three are those of functionals that match molecular beams, one of them RPBE), the mean absolute error was 0.41 eV (46% of the mean size) in rev-vdW-DF2, 0.50 (55%) in r²SCAN+rVV10, 0.35 (39%) in optB88-vdW and 0.16 (18%) in RPBE. On average rev-vdW-DF2 put the 7 from the gas 0.56 eV (77%) too low, the 5 splittings on the surface 0.29 eV (31%) too low and the 3 recombinations 0.28 eV (22%) too high. In rev-vdW-DF2, 29 differences between them of over 0.2 eV (0.87 on average) were 58% off, and 86% had the right sign. So rev-vdW-DF2 missed our pass mark (0.2 eV and 25%, with differences under 50% off and 85% right in sign). RPBE met it. Trends between faces are barely tested. No measured case had a halogen, a precursor or a large ligand, or was on Mo or a silicide.", "In all 26 whole reactions that were checked against tabulated enthalpies (of metal halides, carbonyls and RuO₄), all four methods put the way from the gaseous precursor to the film too far uphill, by a mean 1.6 to 1.9 eV a molecule (47% to 57% of the mean size). Their spread doesn't show this error, and how it's shared among the steps is unknown.", "A random 162 steps were searched again on PET-MAD alone, about three times as hard and from another seed. In rev-vdW-DF2 its top was over 0.1 eV lower (about 14% of a typical barrier) in 24, and that much higher in 11. Only 10 of the lower ones were converged saddles that lead to the products, and those were at most 0.5 eV lower.", "As a test of the program alone, VASP made r²SCAN+rVV10 single points on the same structures for 1099 steps of smaller fragments without spin. Its barriers differed from our DFT code's by a mean 0.004 eV (0.6% of their mean size), and by at most 0.03."], "outcome": "On the lowest proposed path DFT found no saddle, and its start relaxed straight to the products. The top is no stationary point: DFT relaxed it with its reacting coordinates held where PET-MAD's path was highest, and with springs on any other bond within the adsorbate that was about to part. Its distances from the slab were held too, as a first relaxation slid away from that point or was otherwise unsound.", "in_rev-vdW-DF2": {"apart": {"Zn(C2H5)F*": "Zn to 2 Ir; F to 1 Ir", "C2H5*": "C to 1 Ir"}, "along_the_path": {"top": {"eV_against_the_top_on_the_structures_mesh": 0.0, "parting_Zn1–C9_Å": 1.98, "bonded": "H to 1 Ir; F to 1 Ir"}, "after": {"eV_against_the_top_on_the_structures_mesh": -1.65, "parting_Zn1–C9_Å": 3.67, "bonded": "Zn to 2 Ir; C to 1 Ir; F to 1 Ir"}}, "at_the_top": {"bonds_to_the_slab_Å": {"H10–Ir(s)": [1.92], "F16–Ir(s)": [2.05]}, "own_bonds_Å": {"Zn1–C2": 1.96, "C2–C5": 1.53, "Zn1–C9": 1.98, "C9–H10": 1.16, "C9–C12": 1.51, "Zn1–F16": 2.1}, "bader_charge_e": -0.32, "bader_charges_e": {"Zn1": 0.84, "C2": -0.26, "C5": 0.03, "C9": -0.29, "C12": 0.03, "F16": -0.66}, "work_function_eV": {"clean": 5.75, "with_it": 5.18}, "d_band_centre_of_the_bonded_atoms_when_clean_eV": -2.13, "largest_move_of_a_slab_atom_Å": 0.07, "wavenumbers_cm-1": "61i 14 41 46 62 70 81 97 141 159 189 203 223 239 259 386 457 524 611 729 806 866 905 926 992 995 1017 1117 1156 1208 1319 1342 1348 1402 1413 1429 1431 1435 2298 2888 2895 2926 2944 2954 2961 2983 2985 3009", "structure_Å": "Zn1 0.00 0.00 3.39; C2 -1.19 1.20 4.39; H3 -1.56 0.60 5.23; H4 -0.58 2.01 4.82; C5 -2.35 1.76 3.57; H6 -1.99 2.44 2.77; H7 -3.05 2.34 4.19; H8 -2.93 0.96 3.08; C9 1.60 -1.00 2.79; H10 1.52 -0.33 1.84; H11 1.24 -2.02 2.64; C12 2.95 -0.89 3.47; H13 3.74 -1.43 2.93; H14 2.89 -1.34 4.47; H15 3.27 0.15 3.58; F16 -1.26 -1.10 2.11; Ir(s) 1.62 -0.99 0.04; Ir(s) -1.16 -0.98 0.06"}}, "notes": ["Zn(C2H5)2F* has no energy, as it relaxed to Zn(C2H5)F* + C2H5*."], "run_times": ["a search for a fragment's poses with the learned potential PET-MAD (112 atoms): 1,754 s on 16 vCPUs (Intel Xeon).", "a search for a step's saddles with the learned potential PET-MAD (112 atoms): 3,784 s on 16 vCPUs (Intel Xeon).", "rev-vdW-DF2 search for a saddle and its ends in our DFT code, with the learned potential PET-MAD choosing the steps (112 atoms): 1,173 s on 16 vCPUs (Intel Xeon).", "rev-vdW-DF2 relaxation of a slab in our DFT code (96 atoms): 58 s on 16 vCPUs (AMD EPYC).", "rev-vdW-DF2 single point on a slab in our DFT code, with a search for lower electronic states, 3 runs (96 to 112 atoms): 37 to 848 s each on 16 vCPUs (AMD EPYC, Intel Xeon).", "r²SCAN+rVV10 single point on a slab in our DFT code, with a search for lower electronic states, 2 runs (96 to 112 atoms): 276 to 415 s each on 16 vCPUs (AMD EPYC, Intel Xeon).", "optB88-vdW single point on a slab in our DFT code, with a search for lower electronic states, 2 runs (96 to 112 atoms): 70 to 195 s each on 16 vCPUs (AMD EPYC, Intel Xeon).", "RPBE single point on a slab in our DFT code, with a search for lower electronic states, 2 runs (96 to 112 atoms): 52 to 116 s each on 16 vCPUs (AMD EPYC, Intel Xeon).", "rev-vdW-DF2 relaxation of a held top in our DFT code, with the learned potential PET-MAD choosing the steps (112 atoms): 143 s on 16 vCPUs (AMD EPYC).", "rev-vdW-DF2 force constants of an adsorbate by finite differences in our DFT code, 3 runs (112 atoms): 941 to 1,148 s each on 16 vCPUs (AMD EPYC)."]}